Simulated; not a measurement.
{"series": "recombinative desorption, as the site's atoms change (reaction: CH₃* + H* → CH₄(g); crystal: Si; face: (110); cover of the other sites: H; site: two bonded surface atoms)", "what_changes": "the site's atoms", "about": "These values are gathered from the members' own records, and the series may have further members that aren't given here. A pair of members is compared in the methods that have both. The methods disagree on it if two put it in opposite orders, each by more than any stated margin, and it's otherwise too close to tell if one is within that margin. Signs are counted likewise. A percentage is null where the mean size is within the margin. Agreement between methods doesn't show that they're right.", "quantities": [{"quantity": "the barrier from the lowest earlier minimum on the surface to the saddle, in eV", "methods_and_checks": ["Plane-wave PAW DFT on slabs in the DFT code, with no zero-point terms. A learned potential proposed the structures, r²SCAN+rVV10 converged them, and any other method is a single point on those. This sort of step missed our check against measurements. Against 6 measured barriers to the desorption of H₂ from Si, Ge and diamond, and of HCl and HBr from Ge, with zero-point terms added and the lowest of our mechanisms for each, r²SCAN+rVV10 was off by 0.33 eV on average (15% of their mean size), and too high in 4. On the same structures the error was 0.34 eV (15%) in HSE06-D3(BJ), 0.43 eV (19%) in rev-vdW-DF2, 0.49 eV (21%) in RPBE. Of 8 differences over 0.3 eV between those cases, r²SCAN+rVV10 had the right sign in 8, and was off by 0.63 eV (39%) on average. Most of the references rest on desorption peaks with an assumed prefactor, and are uncertain by about 15%. The largest misses, on diamond, are each for one mechanism. RPBE has no dispersion term, so can put a state that dispersion binds, as it does a large adsorbed molecule, far too high. The methods' agreement is therefore also counted without it. A value “on a cluster” is a hybrid's on the slab, corrected to the named method on a cluster that is cut from it, and so isn't independent of that hybrid's."], "members": [{"member": "at two bonded surface atoms (Ge–CH₃ and Ge–H)", "r²SCAN+rVV10": 2.61, "CCSD(T) on a cluster": 2.88, "HSE06-D3(BJ)": 2.67, "rev-vdW-DF2": 2.39, "RPBE": 2.44, "ωB97M-V on a cluster": 2.91}, {"member": "at two bonded surface atoms (Si–CH₃ and Ge–H)", "note": "Its own record lists a doubt.", "r²SCAN+rVV10": 2.62, "CCSD(T) on a cluster": 2.89, "HSE06-D3(BJ)": 2.66, "rev-vdW-DF2": 2.42, "RPBE": 2.45, "ωB97M-V on a cluster": 2.91}, {"member": "at two bonded surface atoms (Si–CH₃ and Si–H)", "r²SCAN+rVV10": 2.98, "CCSD(T) on a cluster": 3.26, "HSE06-D3(BJ)": 3.0, "rev-vdW-DF2": 2.84, "RPBE": 2.87, "ωB97M-V on a cluster": 3.26}], "agreement": {"margin": 0.03, "all methods but CCSD(T) on a cluster and RPBE and ωB97M-V on a cluster": {"on_each_member's_sign": {"agree": 3, "disagree": 0}, "on_each_pair's_order": {"agree": 2, "disagree": 0, "too_close_to_tell": 1}}, "all methods": {"on_each_member's_sign": {"agree": 3, "disagree": 0}, "on_each_pair's_order": {"agree": 2, "disagree": 0, "too_close_to_tell": 1}}, "HSE06-D3(BJ) against r²SCAN+rVV10": {"on_each_member's_sign": {"agree": 3, "disagree": 0}, "on_each_pair's_order": {"agree": 2, "disagree": 0, "too_close_to_tell": 1}, "mean_difference": 0.04, "mean_absolute_difference_as_percent_of_the_mean_size": 1.5, "mean_absolute_difference_in_changes_between_members_as_percent_of_their_mean_size": 10.8}, "rev-vdW-DF2 against r²SCAN+rVV10": {"on_each_member's_sign": {"agree": 3, "disagree": 0}, "on_each_pair's_order": {"agree": 2, "disagree": 0, "too_close_to_tell": 1}, "mean_difference": -0.187, "mean_absolute_difference_as_percent_of_the_mean_size": 6.8, "mean_absolute_difference_in_changes_between_members_as_percent_of_their_mean_size": 21.6}, "CCSD(T) on a cluster against r²SCAN+rVV10": {"on_each_member's_sign": {"agree": 3, "disagree": 0}, "on_each_pair's_order": {"agree": 2, "disagree": 0, "too_close_to_tell": 1}, "mean_difference": 0.273, "mean_absolute_difference_as_percent_of_the_mean_size": 10.0, "mean_absolute_difference_in_changes_between_members_as_percent_of_their_mean_size": 2.7}, "RPBE against r²SCAN+rVV10": {"on_each_member's_sign": {"agree": 3, "disagree": 0}, "on_each_pair's_order": {"agree": 2, "disagree": 0, "too_close_to_tell": 1}, "mean_difference": -0.15, "mean_absolute_difference_as_percent_of_the_mean_size": 5.5, "mean_absolute_difference_in_changes_between_members_as_percent_of_their_mean_size": 16.2}, "ωB97M-V on a cluster against r²SCAN+rVV10": {"on_each_member's_sign": {"agree": 3, "disagree": 0}, "on_each_pair's_order": {"agree": 2, "disagree": 0, "too_close_to_tell": 1}, "mean_difference": 0.29, "mean_absolute_difference_as_percent_of_the_mean_size": 10.6, "mean_absolute_difference_in_changes_between_members_as_percent_of_their_mean_size": 5.4}}}, {"quantity": "the largest rise on the whole way from the reactants to the products, any desorption included, in eV", "methods_and_checks": ["Plane-wave PAW DFT on slabs in the DFT code, with no zero-point terms. A learned potential proposed the structures, r²SCAN+rVV10 converged them, and any other method is a single point on those. This sort of step missed our check against measurements. Against 6 measured barriers to the desorption of H₂ from Si, Ge and diamond, and of HCl and HBr from Ge, with zero-point terms added and the lowest of our mechanisms for each, r²SCAN+rVV10 was off by 0.33 eV on average (15% of their mean size), and too high in 4. On the same structures the error was 0.34 eV (15%) in HSE06-D3(BJ), 0.43 eV (19%) in rev-vdW-DF2, 0.49 eV (21%) in RPBE. Of 8 differences over 0.3 eV between those cases, r²SCAN+rVV10 had the right sign in 8, and was off by 0.63 eV (39%) on average. Most of the references rest on desorption peaks with an assumed prefactor, and are uncertain by about 15%. The largest misses, on diamond, are each for one mechanism. RPBE has no dispersion term, so can put a state that dispersion binds, as it does a large adsorbed molecule, far too high. The methods' agreement is therefore also counted without it. A value “on a cluster” is a hybrid's on the slab, corrected to the named method on a cluster that is cut from it, and so isn't independent of that hybrid's."], "members": [{"member": "at two bonded surface atoms (Ge–CH₃ and Ge–H)", "r²SCAN+rVV10": 2.61, "CCSD(T) on a cluster": 2.88, "HSE06-D3(BJ)": 2.67, "rev-vdW-DF2": 2.39, "RPBE": 2.44, "ωB97M-V on a cluster": 2.91}, {"member": "at two bonded surface atoms (Si–CH₃ and Ge–H)", "note": "Its own record lists a doubt.", "r²SCAN+rVV10": 2.62, "CCSD(T) on a cluster": 2.89, "HSE06-D3(BJ)": 2.66, "rev-vdW-DF2": 2.42, "RPBE": 2.45, "ωB97M-V on a cluster": 2.91}, {"member": "at two bonded surface atoms (Si–CH₃ and Si–H)", "r²SCAN+rVV10": 2.98, "CCSD(T) on a cluster": 3.26, "HSE06-D3(BJ)": 3.0, "rev-vdW-DF2": 2.84, "RPBE": 2.87, "ωB97M-V on a cluster": 3.26}], "agreement": {"margin": 0.03, "all methods but CCSD(T) on a cluster and RPBE and ωB97M-V on a cluster": {"on_each_member's_sign": {"agree": 3, "disagree": 0}, "on_each_pair's_order": {"agree": 2, "disagree": 0, "too_close_to_tell": 1}}, "all methods": {"on_each_member's_sign": {"agree": 3, "disagree": 0}, "on_each_pair's_order": {"agree": 2, "disagree": 0, "too_close_to_tell": 1}}, "HSE06-D3(BJ) against r²SCAN+rVV10": {"on_each_member's_sign": {"agree": 3, "disagree": 0}, "on_each_pair's_order": {"agree": 2, "disagree": 0, "too_close_to_tell": 1}, "mean_difference": 0.04, "mean_absolute_difference_as_percent_of_the_mean_size": 1.5, "mean_absolute_difference_in_changes_between_members_as_percent_of_their_mean_size": 10.8}, "rev-vdW-DF2 against r²SCAN+rVV10": {"on_each_member's_sign": {"agree": 3, "disagree": 0}, "on_each_pair's_order": {"agree": 2, "disagree": 0, "too_close_to_tell": 1}, "mean_difference": -0.187, "mean_absolute_difference_as_percent_of_the_mean_size": 6.8, "mean_absolute_difference_in_changes_between_members_as_percent_of_their_mean_size": 21.6}, "CCSD(T) on a cluster against r²SCAN+rVV10": {"on_each_member's_sign": {"agree": 3, "disagree": 0}, "on_each_pair's_order": {"agree": 2, "disagree": 0, "too_close_to_tell": 1}, "mean_difference": 0.273, "mean_absolute_difference_as_percent_of_the_mean_size": 10.0, "mean_absolute_difference_in_changes_between_members_as_percent_of_their_mean_size": 2.7}, "RPBE against r²SCAN+rVV10": {"on_each_member's_sign": {"agree": 3, "disagree": 0}, "on_each_pair's_order": {"agree": 2, "disagree": 0, "too_close_to_tell": 1}, "mean_difference": -0.15, "mean_absolute_difference_as_percent_of_the_mean_size": 5.5, "mean_absolute_difference_in_changes_between_members_as_percent_of_their_mean_size": 16.2}, "ωB97M-V on a cluster against r²SCAN+rVV10": {"on_each_member's_sign": {"agree": 3, "disagree": 0}, "on_each_pair's_order": {"agree": 2, "disagree": 0, "too_close_to_tell": 1}, "mean_difference": 0.29, "mean_absolute_difference_as_percent_of_the_mean_size": 10.6, "mean_absolute_difference_in_changes_between_members_as_percent_of_their_mean_size": 5.4}}}, {"quantity": "the reaction energy, in eV", "methods_and_checks": ["Plane-wave PAW DFT on slabs in the DFT code, with no zero-point terms. A learned potential proposed the structures, r²SCAN+rVV10 converged them, and any other method is a single point on those. This sort of step missed our check against measurements. Against 6 measured barriers to the desorption of H₂ from Si, Ge and diamond, and of HCl and HBr from Ge, with zero-point terms added and the lowest of our mechanisms for each, r²SCAN+rVV10 was off by 0.33 eV on average (15% of their mean size), and too high in 4. On the same structures the error was 0.34 eV (15%) in HSE06-D3(BJ), 0.43 eV (19%) in rev-vdW-DF2, 0.49 eV (21%) in RPBE. Of 8 differences over 0.3 eV between those cases, r²SCAN+rVV10 had the right sign in 8, and was off by 0.63 eV (39%) on average. Most of the references rest on desorption peaks with an assumed prefactor, and are uncertain by about 15%. The largest misses, on diamond, are each for one mechanism. RPBE has no dispersion term, so can put a state that dispersion binds, as it does a large adsorbed molecule, far too high. The methods' agreement is therefore also counted without it. A value “on a cluster” is a hybrid's on the slab, corrected to the named method on a cluster that is cut from it, and so isn't independent of that hybrid's."], "members": [{"member": "at two bonded surface atoms (Ge–CH₃ and Ge–H)", "r²SCAN+rVV10": 1.09, "CCSD(T) on a cluster": 1.17, "HSE06-D3(BJ)": 1.1, "rev-vdW-DF2": 0.78, "RPBE": 0.35, "ωB97M-V on a cluster": 1.17}, {"member": "at two bonded surface atoms (Si–CH₃ and Ge–H)", "note": "Its own record lists a doubt.", "r²SCAN+rVV10": 1.53, "CCSD(T) on a cluster": 1.56, "HSE06-D3(BJ)": 1.53, "rev-vdW-DF2": 1.24, "RPBE": 0.8, "ωB97M-V on a cluster": 1.61}, {"member": "at two bonded surface atoms (Si–CH₃ and Si–H)", "r²SCAN+rVV10": 1.96, "CCSD(T) on a cluster": 1.95, "HSE06-D3(BJ)": 1.93, "rev-vdW-DF2": 1.73, "RPBE": 1.31, "ωB97M-V on a cluster": 2.0}], "agreement": {"margin": 0.03, "all methods but CCSD(T) on a cluster and RPBE and ωB97M-V on a cluster": {"on_each_member's_sign": {"agree": 3, "disagree": 0}, "on_each_pair's_order": {"agree": 3, "disagree": 0}}, "all methods": {"on_each_member's_sign": {"agree": 3, "disagree": 0}, "on_each_pair's_order": {"agree": 3, "disagree": 0}}, "HSE06-D3(BJ) against r²SCAN+rVV10": {"on_each_member's_sign": {"agree": 3, "disagree": 0}, "on_each_pair's_order": {"agree": 3, "disagree": 0}, "mean_difference": -0.00667, "mean_absolute_difference_as_percent_of_the_mean_size": 0.9, "mean_absolute_difference_in_changes_between_members_as_percent_of_their_mean_size": 4.6}, "rev-vdW-DF2 against r²SCAN+rVV10": {"on_each_member's_sign": {"agree": 3, "disagree": 0}, "on_each_pair's_order": {"agree": 3, "disagree": 0}, "mean_difference": -0.277, "mean_absolute_difference_as_percent_of_the_mean_size": 18.1, "mean_absolute_difference_in_changes_between_members_as_percent_of_their_mean_size": 9.2}, "CCSD(T) on a cluster against r²SCAN+rVV10": {"on_each_member's_sign": {"agree": 3, "disagree": 0}, "on_each_pair's_order": {"agree": 3, "disagree": 0}, "mean_difference": 0.0333, "mean_absolute_difference_as_percent_of_the_mean_size": 2.6, "mean_absolute_difference_in_changes_between_members_as_percent_of_their_mean_size": 10.3}, "RPBE against r²SCAN+rVV10": {"on_each_member's_sign": {"agree": 3, "disagree": 0}, "on_each_pair's_order": {"agree": 3, "disagree": 0}, "mean_difference": -0.707, "mean_absolute_difference_as_percent_of_the_mean_size": 46.3, "mean_absolute_difference_in_changes_between_members_as_percent_of_their_mean_size": 10.3}, "ωB97M-V on a cluster against r²SCAN+rVV10": {"on_each_member's_sign": {"agree": 3, "disagree": 0}, "on_each_pair's_order": {"agree": 3, "disagree": 0}, "mean_difference": 0.0667, "mean_absolute_difference_as_percent_of_the_mean_size": 4.4, "mean_absolute_difference_in_changes_between_members_as_percent_of_their_mean_size": 4.6}}}]}